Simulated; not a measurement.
{"formula": "AgNiPtO4", "space_group": "Imma", "property": "orbital make-up of the electronic states", "method": {"name": "r²SCAN+U (U = 2.4 eV on Ni), with Löwdin's projections of the states", "program": "our DFT code", "known_error": "In our tests on eleven compounds of Cr to Ni, VASP's U, which acts on other orbitals than our DFT code's, gave the d states 1 to 9 points more of the valence edge, in one made the lowest empty state another band's, and moved the d states' centre up by up to 0.4 eV and the anion's p down by up to 0.6 in the five where those were compared, while another choice of orbitals often changes a share by 10 to 60% of itself."}, "notes": ["Our DFT code projects the states on free atoms' orbitals, made orthogonal by Löwdin's method, and our own script averages over energy, so counts and shares are approximate.", "A shell's centre is the mean energy of the middle 80% of its filled states, over all its element's atoms, and its marks are the means around their 10% and 90% points. Its count includes its share of the bonds, so a formally empty shell has one too.", "What a shell has below the lowest energy that is counted, as in the 2s bands of N, O and F, is left out, so its count can be short.", "Energies are from the Fermi level, and states are counted down to −12 eV. A shell may have gaps between its marks, so its centre is a mean and needn't be a level. Weight in a distant band can pull a mark far out, and the centre too.", "The U lowers the filled states of the shell that it acts on and raises the empty ones, so these figures depend on its size.", "Densities of states are of both spins, and are converged to about 5%, except beside narrow peaks and in dips. Those at the Fermi level are averaged over about 0.1 eV, so beside a steep edge they take in its tail.", "The rest of the states lies in shells that aren't named, such as most elements' outer s, or in no orbital, as between the atoms. Most metals' empty p shells aren't projected on, so their neighbours' counts and shares take in part of that weight.", "These states are calculated without spin–orbit coupling, which would split Pt 5d.", "The remaining notes are on the crystal's structure and ground state.", "r²SCAN+U can choose the wrong magnetic order, or give one to a crystal that really has none."], "caution": "The crystal's structure or ground state is in some doubt; see the notes after the results.", "values": {"filled_shells": {"Ag 4d": {"electrons_per_atom": 9.7, "centre_eV": -2.29, "lower_mark_eV": -4.6, "upper_mark_eV": -0.7}, "Ni 3d": {"electrons_per_atom": 8.1, "centre_eV": -3.42, "lower_mark_eV": -6.1, "upper_mark_eV": -1.7}, "Pt 5d": {"electrons_per_atom": 7.6, "centre_eV": -3.99, "lower_mark_eV": -7.1, "upper_mark_eV": -1.0}, "O 2p": {"electrons_per_atom": 4.9, "centre_eV": -4.18, "lower_mark_eV": -6.9, "upper_mark_eV": -0.9}}, "states_at_the_fermi_level_per_eV_per_atom": 0.24, "mean_states_per_eV_per_atom_in_ranges_from_the_fermi_level": {"−1.5 to 0 eV": 0.78, "−0.3 to 0 eV": 0.43, "0 to 0.3 eV": 0.19, "0 to 1.5 eV": 0.096}, "shares_at_the_fermi_level_percent": {"O 2p": 51, "Ag 4d": 24, "Pt 5d": 13, "Ni 3d": 9, "the rest": 4}, "states_at_the_fermi_level_per_eV_per_atom_of_its_element": {"Ag 4d": 0.4, "Ni 3d": 0.15, "Pt 5d": 0.21, "O 2p": 0.22}}, "structure": {"cell": {"a": 5.911, "b": 6.299, "c": 8.957}, "sites": [["Ag", "4e", 0, 0.25, 0.6533], ["Ni", "4c", 0.25, 0.25, 0.25], ["Pt", "4a", 0, 0, 0], ["O", "8h", 0, 0.0465, 0.222], ["O", "8i", 0.2163, 0.25, 0.0129]], "relaxed_in": "r²SCAN+U (U = 2.4 eV on Ni)", "starting_structure": "a calculated one from the Alexandria database"}, "ground_state": {"method": "r²SCAN+U", "program": "our DFT code", "energy_above_hull_meV_per_atom": 24, "magnetic_order": "ferromagnetic"}, "notes_on_the_results": {"notes": ["Within 1.5 eV of the Fermi level the density of states, per eV and atom and averaged over about 0.1 eV, is highest (1.11) at −1.10 eV. Unaveraged, it is under 0.002, as in a gap or a very light band, from about +0.83 to +1.68 eV.", "The remaining notes are on the crystal's structure and ground state.", "The electrons with a U may settle in several states, and this is the lowest that a search found in this cell.", "The crystal comes out as a metal with its U, which suits insulators: a U favours moments, and an order of charges or orbitals that would open a gap can be missed."]}, "run_times": {"this_property": ["Our DFT code, r²SCAN+U single point with density of states (14 atoms, 8×8×8 k-mesh, 15×15×15 k-mesh for the density of states, spin-polarised): 3.1 min on 16 vCPUs (Intel Xeon)."]}}